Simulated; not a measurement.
{"formula": "PaCuP2", "space_group": "I4/mmm", "property": "electric field gradients and quadrupole couplings", "method": {"name": "r²SCAN", "program": "dft", "known_error": "In our tests on 74 crystals, 83 quadrupole couplings of various elements lay typically 10% from the measured ones, and within 25% four times in five, though small ones can be far off."}, "notes": ["The gradients are for atoms at rest. Vzz is the tensor's principal value of largest size. A coupling is the size of eQVzz/h, for the isotope's tabulated quadrupole moment Q (Stone, IAEA, INDC(NDS)-0833, 2021). A site's number counts its element's sites in the structure's order.", "Spin–orbit coupling is left out, which can move the gradients at and beside Pa. In our tests it moved some heavy elements' by next to nothing, and Bi's in Bi₂Se₃ by over half.", "The remaining notes are on the crystal's structure and ground state.", "Few compounds of Pa have been made, so a missing competing phase is likelier than usual.", "DFT can miss strong correlation in the 5f bands of protactinium, so the real states at the Fermi level may be quite different."], "caution": "Some of these results are doubtful; see the notes after them.", "values": {"sites": {"Pa": {"Vzz_1e21_V_per_m2": null}, "Cu": {"Vzz_1e21_V_per_m2": -0.86, "asymmetry": 0.0, "Vzz_axis": "along c", "isotope": "63Cu", "quadrupole_coupling_size_MHz": 4.55, "highest_NQR_line_MHz": 2.28}, "P1": {"Vzz_1e21_V_per_m2": -9.69, "asymmetry": 0.81}, "P2": {"Vzz_1e21_V_per_m2": 2.48, "asymmetry": 0.0}}}, "structure": {"cell": {"a": 3.862, "c": 18.164}, "sites": [["Pa", "4e", 0, 0, 0.1083], ["Cu", "4d", 0, 0.5, 0.25], ["P", "4c", 0, 0.5, 0], ["P", "4e", 0, 0, 0.3294]], "relaxed_in": "r²SCAN", "starting_structure": "a calculated one from the Open Quantum Materials Database"}, "ground_state": {"method": "r²SCAN", "program": "dft", "energy_above_hull_meV_per_atom": 42, "magnetic_order": "none"}, "notes_on_the_results": {"notes": ["In 10²¹ V/m², Vzz comes out as +12.7 (asymmetry 0.00) at Pa. That isn't given as a value, since the f shell may be partly filled, and this calculation can't be relied on for which of its orbitals are filled.", "By Löwdin's projections, Cu's d orbitals hold 9.70 electrons, and dxy + dx²−y² − (dxz + dyz)/2 − dz² is +0.03, with z along the axis of Vzz. These counts move charge from anions to cations, so they compare only between sites with like neighbours, and to about 0.03 electron. A positive imbalance makes Vzz more positive, but uneven p orbitals, which aren't counted, often outweigh it.", "At P1 and P2, a coarser mesh of k-points may change the gradient by up to a quarter, or by 0.04 × 10²¹ V/m² where it is small.", "Where the asymmetry is near 1, Vzz's sign and axis say little."]}, "run_times": {"this_property": ["r²SCAN single point with electric field gradients (8 atoms, 3,087 k-points): 18 s on 16 vCPUs (AMD EPYC).", "r²SCAN single point with electric field gradients (8 atoms, 1,600 k-points): 86 s on 4 vCPUs (Intel Xeon).", "r²SCAN single point (8 atoms, 675 k-points): 46 s on 4 vCPUs (Intel Xeon).", "Together these used 14 vCPU-minutes."]}}